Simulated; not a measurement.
{"material": "amorphous Al₅₀Hf₅₀ oxide", "nominal_atomic_percent": {"Al": 18.18, "Hf": 18.18, "O": 63.64}, "how_its_cells_were_made": "The learned potential PET-MAD-S 1.6 cooled 6 melts of about 99 atoms (starting temperature 4000 to 4500 K) at 88 to 98 K/ps, with its pressure corrected to DFT's, to 45% of their starting temperature, and then to 300 K in a few ps. VASP, in r²SCAN+rVV10 without spin, then relaxed each glass's atoms and volume at 0 K. Springs kept the hot anions from pairing. So fast a quench leaves more disorder than a real glass has, and the composition may really crystallise or unmix.", "cell": "Number 3 of 6. One cell's values scatter about the glass's.", "atoms_in_the_cell": {"Al": 18, "Hf": 18, "O": 63}, "structure": {"method": "A learned potential's quench, last relaxed in r²SCAN+rVV10 by our DFT code.", "cubic_cell_side_angstrom": 10.435, "positions_angstrom": {"Al": [[1.83, 2.81, 0.08], [4.76, 1.84, 9.27], [7.64, 6.36, 8.41], [0.37, 7.35, 8.19], [8.75, 8.3, 6.36], [6.91, 0.78, 1.01], [7.63, 5.36, 1.82], [2.82, 5.5, 6.52], [9.25, 10.39, 0.04], [0.68, 6.77, 5.04], [6.2, 9.72, 5.95], [4.92, 6.57, 9.02], [8.98, 2.49, 1.84], [6.46, 9.45, 8.78], [4.62, 6.18, 1.84], [3.55, 8.99, 7.51], [1.36, 10.23, 9.18], [4.72, 9.46, 0.79]], "Hf": [[2.48, 7.5, 0.18], [1.58, 0.41, 2.07], [9.26, 0.83, 7.17], [5.71, 4.37, 7.0], [9.96, 7.82, 2.39], [4.41, 0.64, 3.72], [1.92, 4.88, 3.09], [2.73, 2.48, 6.43], [6.57, 7.99, 3.41], [1.5, 9.94, 5.52], [7.59, 3.3, 9.49], [4.68, 3.16, 1.63], [10.38, 4.16, 7.84], [10.25, 5.24, 0.3], [8.37, 5.18, 5.04], [7.16, 2.17, 4.29], [3.41, 7.86, 3.99], [10.41, 2.38, 4.43]], "O": [[10.09, 9.47, 6.35], [5.15, 0.02, 9.72], [0.18, 2.08, 2.27], [0.71, 6.92, 0.97], [2.46, 6.06, 4.8], [8.77, 3.46, 3.55], [8.52, 4.01, 1.0], [6.43, 7.63, 8.92], [1.36, 4.21, 1.22], [5.5, 0.12, 1.93], [10.36, 9.65, 1.29], [7.74, 1.37, 2.48], [5.21, 9.45, 7.34], [6.06, 2.7, 8.23], [1.61, 1.04, 0.02], [5.99, 4.93, 1.48], [4.02, 3.96, 5.96], [6.11, 2.28, 0.28], [6.29, 5.13, 8.96], [2.18, 10.11, 7.64], [7.3, 8.48, 5.36], [9.03, 7.52, 7.98], [8.63, 1.65, 0.23], [4.31, 5.91, 7.44], [1.23, 6.74, 6.77], [3.68, 7.94, 8.91], [3.6, 1.86, 7.98], [3.13, 0.89, 5.27], [8.78, 6.5, 1.14], [6.0, 0.84, 5.2], [0.45, 3.32, 9.56], [2.95, 9.35, 0.73], [0.95, 8.28, 4.13], [2.87, 6.94, 2.23], [0.69, 5.84, 9.04], [8.74, 1.39, 5.3], [3.16, 1.71, 2.28], [0.15, 5.91, 3.45], [7.61, 10.03, 7.4], [5.39, 2.44, 3.33], [1.84, 4.19, 7.23], [7.3, 5.78, 6.72], [3.76, 4.64, 2.47], [8.79, 5.03, 9.05], [2.89, 9.71, 3.25], [3.61, 2.88, 10.33], [9.86, 4.1, 5.85], [5.01, 6.66, 3.65], [1.1, 8.46, 9.32], [7.56, 6.1, 3.42], [5.11, 9.15, 4.36], [9.38, 6.92, 5.43], [5.41, 7.95, 1.53], [4.03, 6.12, 0.08], [7.55, 9.88, 10.32], [0.72, 0.52, 3.98], [10.06, 0.14, 8.93], [6.83, 3.8, 5.39], [3.0, 8.51, 5.89], [1.7, 3.39, 4.38], [0.7, 1.64, 6.41], [8.79, 2.65, 8.0], [8.27, 8.7, 2.72]]}}, "density": {"method": "The volume that VASP's r²SCAN+rVV10 gave after the learned potential's quench.", "known_error": "It was 4% from the measured density (root mean square) in 45 oxide glasses and dense films.", "g_per_cm3": 6.88}, "thermal_conductivity": {"method": "Calculated by the harmonic theory of Allen and Feldman, in r²SCAN+rVV10 without spin, by our plane-wave PAW DFT code. That relaxed the cell's atoms again at its volume, to 0.003 eV/Å, and found its force constants by perturbation theory, at 500 eV and Γ. They were interpolated to 4×4×4 wavevectors, with the long-ranged forces of the Born charges. A mode's diffusivity sums its couplings to the others by the heat flux, and we gave that sum's delta function a Gaussian's standard deviation of 1.3 meV, which is four spacings of the lower half of the modes. The modes have Bose–Einstein statistics, and the structure is frozen at every temperature. Anharmonicity, the long free paths of sound waves, any electrons' heat and a film's interfaces are left out.", "known_error": "It usually reads low, and it failed its check on films. For about 55 bulk oxide glasses at room temperature, it gave a median 0.8 of the measured value, and 0.65 to 1.1 for eight in ten. About a quarter of those were measured as diffusivities, which we multiplied by our own heat capacities. For 19 oxide and nitride films the median was 0.8 too, but that range was 0.5 to 1.6, and it predicted the changes between one laboratory's films no better than assuming none. In–Zn and In–Ga–Zn oxides read 0.45 to 0.75, and no oxide of Hf or Zr could be checked. Other temperatures are nearly unchecked, and the cold values can be much lower still, as Si₃N₄'s was at 100 K.", "at_300_k_w_per_m_k": 0.898, "along_x_y_and_z_at_300_k_w_per_m_k": [1.01, 0.818, 0.865], "by_temperature_w_per_m_k": {"100 K": 0.36, "150 K": 0.545, "200 K": 0.697, "250 K": 0.812, "300 K": 0.898, "400 K": 1.01, "500 K": 1.07, "600 K": 1.11}}, "dielectric_response": {"method": "Perturbation theory in r²SCAN+rVV10 by our DFT code, on a shifted 2×2×2 mesh, with the ions' part from the harmonic modes at Γ. One soft mode can dominate that part in a cell.", "known_error": "These weren't themselves checked against measurements. In 356 oxide cells both constants were a median 2% above those of a method in VASP, whose static constant erred by about 25% against measured oxides. That one was 1.6 to 1.8 times too high for five of nine films with much La or Zr, and only 0.4 to 0.6 of the four highest measured constants, those of Nb₂O₅, SrTa₂O₆, LaLuO₃ and a bismuth borate.", "electronic_dielectric_constant": 3.68, "static_dielectric_constant": 13.7, "mean_born_charges_e": {"Al": 2.95, "Hf": 4.78, "O": -2.21}}, "run_times": ["r²SCAN+rVV10 relaxation, perturbation theory with a field and Allen–Feldman sums in our DFT code (99 atoms): 515 s on 16 vCPUs (AMD EPYC)."]}